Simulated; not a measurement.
{"formula": "Ag2HgI4", "space_group": "I-4", "property": "surface energy and band edges", "of": {"face": "(0 0 1)", "termination": "half a plane of Ag, with 2 I at 1.45 Å beneath it as cut"}, "method": {"name": "r²SCAN+rVV10 on a slab, with HSE06 for the band edges that are marked so", "program": "dft", "known_error": "In our tests on ten faces, ionisation energies were on average 0.4 eV off in HSE06 and 0.8 in r²SCAN, and up to 1.1 and 1.7 too low (MgO), and seven faces' affinities 0.3 and 0.4 eV off on average, and up to 0.9 and 1.2; the surface energy is untested."}, "notes": ["The cut leaves half of one plane on each side, and a face that ends in a whole plane can have very different values.", "The cut breaks 5.0 Ag–I (2.83 Å) bonds per nm², for the two new faces together.", "The slab is bare and stoichiometric. A learned potential (PET-OMat) chose its cut and starting positions, from which r²SCAN+rVV10 relaxed it, with its middle held. A reconstruction may have been missed.", "The remaining notes are on the crystal's structure and ground state.", "r²SCAN+rVV10 puts Cu's and Ag's filled d levels too high, so such a compound's gap is typically 1 to 2 eV too narrow, and can close.", "With spin–orbit coupling a gap in r²SCAN+rVV10 is usually too narrow, so it needn't be nearer the real one than the gap without."], "caution": "Some of these results are doubtful; see the notes after them.", "structure": {"cell": {"a": 6.344, "c": 12.636}, "sites": [["Ag", "2a", 0, 0, 0], ["Ag", "2c", 0, 0.5, 0.25], ["Hg", "2b", 0, 0, 0.5], ["I", "8g", 0.23, 0.2703, 0.635]], "relaxed_in": "r²SCAN+rVV10", "starting_structure": "a measured one from the Crystallography Open Database", "slab": {"atoms": 42, "thickness_A": 19.0, "surface_cell": {"a": 8.97, "b": 8.97, "gamma": 90.0}}}, "values": {"surface_energy_J_per_m2": 0.17, "ionisation_energy_eV": 6.2, "electron_affinity_eV": 4.66, "ionisation_energy_hse06_eV": 6.61, "electron_affinity_hse06_eV": 4.41, "gap_at_face_eV": 1.54, "tensile_surface_stress_averaged_over_directions_N_per_m": 0.2, "outer_atoms_move_out_from_slab_middle_A": {"Ag": -2.62}}, "ground_state": {"method": "r²SCAN+rVV10", "program": "dft", "energy_above_hull_meV_per_atom": 5, "magnetic_order": "none"}, "notes_on_the_results": {"notes": ["Relaxing forms new Ag–Ag bonds of 2.91 Å.", "It moves Ag atoms by up to 2.6 Å, so the values are of a face that has rearranged, and may no longer end as it was cut.", "The values leave out spin–orbit coupling, which takes the crystal's gap from 1.54 to 1.30 eV, and can move both band edges."]}, "run_times": {"this_property": ["The learned potential PET-OMat, first guess at the structure, which DFT may not use (7 atoms): 14 s on 4 vCPUs (AMD EPYC).", "The learned potential PET-OMat, screening and relaxations of candidate slabs, 5 runs (at most 128 atoms): from 40 s (1 face) to 5.6 min (14 faces) on 16 vCPUs, summing to 9.3 min.", "r²SCAN+rVV10 relaxation in a fixed cell, 8 runs (cell with vacuum): from 30 s (28 atoms, 4 k-points, 9 steps) to 2.8 min (70 atoms, 4 k-points, 9 steps) on 16 vCPUs, summing to 12 min.", "r²SCAN+rVV10 single point, 23 runs: from 13 s (28 atoms, 9 k-points, cell with vacuum) to 6.6 min (84 atoms, 27 k-points, cell with vacuum) on 16 vCPUs, summing to 31 min.", "r²SCAN+rVV10 single point, 7 runs: from 14 s (7 atoms, 60 k-points) to 43 s (14 atoms, 36 k-points) on 4 vCPUs, summing to 3.0 min.", "r²SCAN+rVV10 single point with band energies, 4 runs (cell with vacuum): from 77 s (42 atoms, 9 k-points, bands at 20 k-points) to 4.6 min (56 atoms, 8 k-points, bands at 17 k-points) on 16 vCPUs, summing to 13 min.", "r²SCAN+rVV10 single point with band energies, 2 runs (7 atoms, bands at 1 k-point): 7 s (32 k-points) and 8 s (4×4×4 k-mesh) on 4 vCPUs (Intel Xeon).", "HSE06 single point with band energies (7 atoms, 4×4×4 k-mesh, bands at 2 k-points): 48 s on 16 vCPUs (AMD EPYC).", "HSE06 single point, 3 runs (cell with vacuum): from 64 s (35 atoms, 2 k-points) to 2.1 min (28 atoms, 4 k-points) on 16 vCPUs, summing to 4.8 min.", "Together these used 19 vCPU-hours.", "These runs were for 8 cuts of its faces together."]}}